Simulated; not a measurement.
{"formula": "YRh3H6", "space_group": "R32", "property": "band gap", "method": {"name": "HSE06, without phonons or spin–orbit coupling", "program": "dft", "known_error": "In our tests HSE06 closed several narrow gaps, of up to 0.3 eV, and an optical one of 0.75 eV. A zero can also be false where the real crystal has a lower symmetry."}, "values": {"band_gap_eV": 0.0}, "structure": {"cell": {"a": 4.925, "c": 12.097}, "sites": [["Y", "3a", 0, 0, 0], ["Rh", "3b", 0, 0, 0.5], ["Rh", "6c", 0, 0, 0.2486], ["H", "9d", 0.5216, 0, 0], ["H", "9e", 0.3738, 0, 0.5]], "relaxed_in": "r²SCAN", "starting_structure": "a calculated one from the Alexandria database"}, "ground_state": {"method": "r²SCAN", "program": "dft", "energy_above_hull_meV_per_atom": 16, "band_gap_eV": 0.0, "magnetic_order": "none"}, "run_times": {"this_property": ["HSE06 single point with band energies (10 atoms, 6×6×6 k-mesh, bands at 4 k-points): 35 s on 16 vCPUs (Intel Xeon).", "HSE06 single point (10 atoms, 6×6×6 k-mesh): 15 s on 16 vCPUs (Intel Xeon).", "Together these used 13 vCPU-minutes."]}}